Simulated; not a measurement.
{"formula": "HfNi4Ga3", "space_group": "P4/mmm", "property": "optical response and colour of a metal", "method": {"name": "r²SCAN", "program": "dft", "known_error": "In our tests on 21 metals, its reflectance near 633 nm missed the measured one by 4 percentage points in the median, but by 19 to 28 in copper, TiN and AuAl₂, and in an earlier test by 38 in VN."}, "notes": ["The spectrum is that of independent particles, without local fields or spin–orbit coupling. The free electrons' damping isn't calculated, but taken as 0.1 eV. The transitions between bands are smeared by 0.1 eV, and their lifetimes, which would smooth peaks and dips, are left out.", "A reflectance is a flat surface's at normal incidence, and the colour is that of its mirror reflection in daylight. They and ε are means over polarisations. The film is free-standing and has that mean ε, and the sunlight is AM1.5G. The sphere is far smaller than the wavelength, and a value for a range is a mean over photon energy.", "The lowest plasmon is taken as the first energy at which ε₁ rises through zero with an ε₂ under 2, or under 5 if that zero is sharp. The strongest peak of energy loss can lie far higher. Over 8 eV ε₁ often grazes zero, so the plasmon can be many eV wide, and another zero could have counted. Its energy hasn't been tested against measurement."], "structure": {"cell": {"a": 4.154, "c": 5.973}, "sites": [["Hf", "1a", 0, 0, 0], ["Ni", "4i", 0, 0.5, 0.2673], ["Ga", "1b", 0, 0, 0.5], ["Ga", "1c", 0.5, 0.5, 0], ["Ga", "1d", 0.5, 0.5, 0.5]], "relaxed_in": "r²SCAN", "starting_structure": "a calculated one from the Alexandria database"}, "values": {"unscreened_plasma_energy_of_free_electrons_eV": 5.12, "least_unscreened_plasma_energy_over_polarisations_eV": 5.01, "polarisation_of_plasmon_and_onset": "none, as they are those of the mean ε", "lowest_plasmon_eV": 16.83, "interband_onset_eV": null, "reflectance_percent": {"450 nm": 46, "550 nm": 48, "633 nm": 45, "650 nm": 45}, "permittivity_at_633_nm": {"ε1": 4.2, "ε2": 14}, "interband_ε2": {"0.5 eV": 34, "0.75 eV": 35, "1 eV": 24, "1.25 eV": 20, "1.5 eV": 17, "2 eV": 14, "3 eV": 13, "5 eV": 11}, "colour_CIELAB": {"L*": 74, "a*": -3, "b*": 1, "C*": 3}, "sunlight_absorbed_by_an_opaque_piece_percent": 45, "daylight_through_a_10_nm_film_percent": 27, "width_of_hyperbolic_range_eV": 0.0, "absorption_of_a_small_sphere_in_water_um2_per_um3": {"400 to 700 nm": 15, "700 to 1350 nm": 7.3}, "mean_interband_ε2_from_800_to_2500_nm": 26}, "ground_state": {"method": "r²SCAN", "program": "dft", "energy_above_hull_meV_per_atom": 77, "magnetic_order": "none"}, "notes_on_the_results": {"notes": ["The free electrons' plasma energy is 5.12 eV (5.0 across c and 5.3 along c). The mean ε₁ first rises through zero at 1.71 eV, but with an ε₂ of 15 that is too damped to count as a plasmon. The lowest zero that is sharp, or has little loss, is the plasmon at 16.83 eV.", "Up to 8 eV, the mean ε₂ of the transitions between bands has a local peak of 17 at 2.3 eV. It is already over 1 at 0.3 eV, the lowest energy that is looked at, so no onset is given. A clear window, in which it stays under 1 just above the plasmon, is looked for only where the plasmon lies under 5 eV.", "At 633 nm, by axis, ε is 6.9 + 14i across c and −1.3 + 13i along c. Depending on the polarisation, it reflects 43% across c and 49% along c, a contrast of 6 points.", "The absorption of a small sphere of it in water has no strong, clear peak between 0.5 and 5 eV, but rises to 44 μm² per μm³ by 5 eV. The sphere's plasmon needs ε₁ near −3.5 and a small ε₂.", "From 4.73 eV to 5.58 eV, ε₁ is negative for one polarisation and positive for another, and that is the widest of several such stretches. But to count as hyperbolic it has to be larger in size than ε₂ in both, and no such range is 0.05 eV wide. Within that stretch it comes nearest at 5.44 eV, where ε is 1.4 + 11i across c and −2.5 + 9.8i along c."]}, "run_times": {"this_property": ["r²SCAN single point with independent-particle optics (8 atoms, 576 k-points, 129 bands, k·p interpolation between the k-points): 93 s on 4 vCPUs (AMD EPYC)."]}}